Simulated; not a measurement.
{"formula": "C16H12F16I2N2", "space_group": "P-1", "property": "orbital make-up of the electronic states", "method": {"name": "r²SCAN+rVV10, with Löwdin's projections of the states", "program": "our DFT code", "known_error": "In our tests on 61 crystals, our DFT code and VASP agreed within 0.05 eV on a centre and 1 point on a share nine times in ten, but another choice of orbitals often changes a share by 10 to 60% of itself, and typically moves a centre by 0.1 eV, or by 0.3 for an early metal's d and 0.7 for a metal's p."}, "notes": ["Our DFT code projects the states on free atoms' orbitals, made orthogonal by Löwdin's method, and our own script averages over energy, so counts and shares are approximate.", "A shell's centre is the mean energy of the middle 80% of its filled states, over all its element's atoms, and its marks are the means around their 10% and 90% points. Its count includes its share of the bonds, so a formally empty shell has one too.", "What a shell has below the lowest energy that is counted, as in the 2s bands of N, O and F, is left out, so its count can be short.", "Energies are from the valence-band top, and states are counted down to −12 eV. A shell may have gaps between its marks, so its centre is a mean and needn't be a level. Weight in a distant band can pull a mark far out, and the centre too.", "The shares of the highest filled and the lowest empty state are means over any states that are degenerate with them. Those within 0.3 eV can differ, since a flatter band nearby can outweigh that state.", "The rest of the states lies in shells that aren't named, such as most elements' outer s, or in no orbital, as between the atoms.", "These states are calculated without spin–orbit coupling, which would split I 5p.", "The remaining notes are on the crystal's structure and ground state.", "In a crystal of molecules, the gap in r²SCAN+rVV10 was typically 35 to 45% narrower than by G₀W₀ in our tests.", "With spin–orbit coupling a gap in r²SCAN+rVV10 is usually too narrow, so it needn't be nearer the real one than the gap without."], "caution": "The crystal's structure or ground state is in some doubt; see the notes after the results.", "values": {"filled_shells": {"C 2p": {"electrons_per_atom": 2.3, "centre_eV": -5.07, "lower_mark_eV": -9.5, "upper_mark_eV": -1.4}, "H 1s": {"electrons_per_atom": 0.7, "centre_eV": -3.98, "lower_mark_eV": -9.0, "upper_mark_eV": -1.3}, "N 2p": {"electrons_per_atom": 3.6, "centre_eV": -2.29, "lower_mark_eV": -3.9, "upper_mark_eV": -1.3}, "I 5p": {"electrons_per_atom": 4.9, "centre_eV": -0.39, "lower_mark_eV": -3.4, "upper_mark_eV": 0.0}, "F 2p": {"electrons_per_atom": 5.2, "centre_eV": -5.54, "lower_mark_eV": -9.1, "upper_mark_eV": -3.4}}, "shares_within_0.3_eV_of_the_valence_band_top_percent": {"I 5p": 93, "C 2p": 3, "F 2p": 2, "N 2p": 1, "H 1s": 1, "the rest": 1}, "shares_within_0.3_eV_of_the_conduction_band_bottom_percent": {"I 5p": 41, "C 2p": 30, "F 2p": 6, "N 2p": 1, "H 1s": 1, "the rest": 21}, "shares_of_the_highest_filled_state_percent": {"I 5p": 90, "C 2p": 4, "F 2p": 2, "H 1s": 2, "the rest": 1}, "shares_of_the_lowest_empty_state_percent": {"I 5p": 39, "C 2p": 30, "F 2p": 6, "N 2p": 2, "H 1s": 1, "the rest": 23}}, "structure": {"cell": {"a": 5.187, "b": 7.663, "c": 15.34, "alpha": 86.28, "beta": 78.48, "gamma": 67.93}, "sites": [["C", "2i", 0.042, 0.4159, 0.0305], ["C", "2i", 0.063, 0.8592, 0.8977], ["C", "2i", 0.1605, 0.6885, 0.9579], ["C", "2i", 0.2359, 0.4696, 0.2979], ["C", "2i", 0.2511, 0.9622, 0.8817], ["C", "2i", 0.3243, 0.2088, 0.4187], ["C", "2i", 0.4307, 0.3552, 0.3629], ["C", "2i", 0.4419, 0.9412, 0.5365], ["H", "2i", 0.0472, 0.4635, 0.0957], ["H", "2i", 0.1496, 0.0435, 0.0734], ["H", "2i", 0.0463, 0.8149, 0.8334], ["H", "2i", 0.1703, 0.7346, 0.0228], ["H", "2i", 0.2569, 0.3185, 0.0034], ["H", "2i", 0.3746, 0.5946, 0.9286], ["N", "2i", 0.4027, 0.0432, 0.8709], ["I", "2i", 0.3736, 0.6887, 0.2334], ["F", "2i", -0.031, 0.5431, 0.343], ["F", "2i", 0.2443, 0.3519, 0.2348], ["F", "2i", 0.1014, 0.3047, 0.481], ["F", "2i", 0.2396, 0.1164, 0.3655], ["F", "2i", 0.3099, 0.8534, 0.4985], ["F", "2i", 0.2546, 0.0583, 0.601], ["F", "2i", 0.3082, 0.7362, 0.6852], ["F", "2i", 0.5538, 0.5247, 0.5804]], "relaxed_in": "r²SCAN+rVV10", "starting_structure": "a measured one from the Crystallography Open Database"}, "ground_state": {"method": "r²SCAN+rVV10", "program": "our DFT code", "energy_above_hull_meV_per_atom": 309, "magnetic_order": "none"}, "notes_on_the_results": {"notes": ["The remaining notes are on the crystal's structure and ground state.", "The crystal's relaxation moved far from the starting structure.", "Its volume ends 7% smaller and its cell's b ends 6% longer than in the measured structure from which it began. The calculation leaves out thermal and zero-point expansion."]}, "run_times": {"this_property": ["Our DFT code, r²SCAN+rVV10 single point with density of states (48 atoms, 60 k-points, 384-point k-mesh for the density of states): 3.0 min on 16 vCPUs (Intel Xeon)."]}}